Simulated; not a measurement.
{"formula": "Li3P7", "space_group": "P2_12_12_1", "property": "point defect", "of": {"defect": "interstitial H"}, "method": {"name": "r²SCAN supercell at one k-point, searched from several starting structures in PBEsol, corrected for its size, and set against HSE06's band edges", "program": "VASP 6.6.1, with our DFT code for the band edges and the permittivity, and pydefect 0.10.1 for the correction", "known_error": "Hydrogen's levels were 0.07 eV from measured ones on average in eight semiconductors; formation energies were 0.5 eV off for Schottky and Frenkel pairs, nearly all in halides, and a like calculation of neutral oxygen vacancies was 0.8 eV off."}, "notes": ["Charges from +1 to −1 were calculated, in a supercell of 80 atoms whose images lie 12.4 Å apart. There, at one mean-value k-point, away from Γ, VASP relaxed twelve defect structures with PBEsol, and then, with r²SCAN, the best at each charge that the defect held. A relaxation stops, often at its first step in the second functional, once it is predicted to gain under 4 meV more in the first or 8 meV in the second, and that gain is counted. One that runs out of steps may have up to 50 meV left. The size correction (after Kumagai and Oba) uses a static permittivity of 9.1 to 10.4 by axis.", "H₂ is taken as no richer than at 1000 K and 1 bar, and all else is at 0 K.", "Only its likeliest places were calculated, so a lower one may have been missed. Only the nearest neighbours are listed, so longer bonds may be left out. HSE06 often makes so wide a gap too narrow, by a few tenths of an eV or, in the widest, by over 2 eV, so levels may lie further from one edge or both than is given, and one just inside the true gap may be missed. The edges' error also passes into the formation energies of charged states, and of those with a shallow or localised carrier.", "The remaining notes are on the crystal's structure and ground state.", "The gap in r²SCAN is typically 20 to 30% too narrow, by our tests."], "caution": "Some of these results are doubtful; see the notes after them.", "structure": {"cell": {"a": 7.625, "b": 9.831, "c": 10.536}, "sites": [["Li", "4a", 0.0703, 0.0255, 0.0147], ["Li", "4a", 0.0977, 0.801, 0.8093], ["Li", "4a", 0.1508, 0.6929, 0.3161], ["P", "4a", 0.0334, 0.9298, 0.2343], ["P", "4a", 0.0339, 0.9436, 0.566], ["P", "4a", 0.0945, 0.6334, 0.0048], ["P", "4a", 0.1265, 0.2816, 0.0046], ["P", "4a", 0.1366, 0.0483, 0.3882], ["P", "4a", 0.1841, 0.4287, 0.6178], ["P", "4a", 0.218, 0.3747, 0.1805]], "relaxed_in": "r²SCAN", "starting_structure": "a calculated one from the Materials Project"}, "values": {"host_band_gap_eV": 2.54, "stable_charges": [1, -1], "further_charges_may_be_stable": true, "transition_levels": [{"charges": "+1/-1", "above_valence_band_eV": 1.36, "below_conduction_band_eV": 1.18}], "formation_energy_with_fermi_level_at_valence_band_top_eV": {"+1": 0.21, "-1": 2.93}, "formation_energy_with_fermi_level_in_mid_gap_eV": 1.48, "growth_for_these_energies": {"favours_the_defect": "most", "chemical_potentials_from_elements_at_0_K_eV": {"H": -0.71}, "in_equilibrium_with": ["H₂ gas at 1000 K and 1 bar"]}}, "ground_state": {"method": "r²SCAN", "program": "our DFT code", "energy_above_hull_meV_per_atom": 3, "magnetic_order": "none"}, "notes_on_the_results": {"notes": ["Aligned by the mean electrostatic potential, HSE06's valence-band top lies 0.27 eV below r²SCAN's, and its conduction-band bottom 0.18 eV above r²SCAN's, whose gap is 2.08 eV with the supercell's settings. Unless it is said below, a deep level stays put while those edges move, so its depth changes by that edge's shift.", "The level (+1/−1) takes more than one electron at once, but there the charge 0 lies 0.08 eV higher with its electron self-trapped (and its self-interaction taken out), so near that a negative U isn't shown.", "At a charge of +1, it has 1 P at 1.43 Å. At a charge of −1, it has 3 Li at 1.76 to 1.87 Å, and 3 Li atoms have moved 0.8 to 1.0 Å towards it.", "The following capture's numbers are only for information, and aren't settled, since one of its two states is never stable. At a charge of 0 the defect can capture a hole from the valence-band top, which frees 1.44 eV. The atoms then move, by 5.4 amu^½ Å in mass-weighted distance, and give 0.99 eV to phonons, so the emission peaks at 0.45 eV. Of that relaxation, 0.08 eV is the correction for the cell's size, mostly for the ions' polarisation beyond it. The motion and its forces are only those within the cell. By the forces that set off that motion, the phonons' mean energy is 21 meV, and so the Huang–Rhys factor is 47. That makes the band 0.34 eV wide at half its height in the cold, and 0.55 eV at 300 K. The two states' parabolas cross 0.05 eV up, which is the classical barrier to capture without light. Any error in HSE06's gap passes into these energies. This capture is at the level (+1/0), 1.44 eV above the valence-band top and 1.10 eV below the conduction-band bottom. That isn't among the levels above, since the state at a charge of 0 misses being stable by 0.08 eV where it comes nearest. In that state the electron traps itself. It is shared by two P that were already bonded, and hold 34% and 20% of its orbital. Their bond lengthens from 2.25 to 3.00 Å.", "With the Fermi level at the valence-band top, the formation energy is 1.65 eV at a charge of 0. By these runs that charge is never stable."]}, "run_times": {"this_property": ["Our DFT code, r²SCAN single point (40 atoms, 3×3×3 k-mesh): 8 s on 16 vCPUs (AMD EPYC).", "Our DFT code, HSE06 single point with band energies (40 atoms, 3×3×3 k-mesh, bands at 3 k-points): 4.7 min on 32 vCPUs (AMD EPYC).", "Our DFT code, r²SCAN single point with band energies (40 atoms, 36 k-points, bands at 4 k-points): 13 s on 16 vCPUs (AMD EPYC).", "Our DFT code, r²SCAN DFPT Γ-point phonons, permittivity and Born charges with their ground state (40 atoms, 24 k-points, further k-points of its own for the field's response): 3.8 min on 16 vCPUs (AMD EPYC).", "pydefect, finite-size charge corrections, 27 runs: 2 to 3 s each on 4 vCPUs (AMD EPYC), summing to 67 s.", "Its runs, timed or not, include those on the perfect crystal, and any on an element, but not those behind its hull of competing phases."]}}